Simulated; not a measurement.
{"formula": "MgGa4Al3", "space_group": "Pmma", "property": "relaxed structure and formation energy", "method": {"name": "r²SCAN", "program": "dft", "known_error": "On alloys and other crystals with few anions or none in our tests, it missed measured formation enthalpies by 0.05 eV per atom and volumes by 1.5% on average. Its competing phases and elements may have used any of our builds. Put on one zero, their energies agreed within 0.13 meV per atom in nine of ten, but about one magnetic run in fifty ended in another state."}, "notes": ["A learned potential took the relaxation's first steps, and DFT finished it. No distortion of lower symmetry was looked for, except any that an order of spins or orbitals brings, so the crystal may be unstable against one.", "The hull is built from a list of measured and predicted phases of these elements, in the same method. Most of those were relaxed by a learned potential and then loosely by DFT, which in a few left the potential's cell as it was.", "The states at the Fermi level are averaged over about 0.1 eV.", "A label such as Ga1 counts that element's sites, in the structure's order.", "The formation energy is relative to hcp Mg, α-Ga and fcc Al.", "Our list of phases has no other structure of this formula, so none was compared."], "values": {"formation_energy_eV_per_atom": 0.054, "energy_above_hull_meV_per_atom": 115, "cohesive_energy_eV_per_atom": 2.93, "band_gap_eV": 0.0, "states_at_fermi_level_per_eV_per_atom": 0.35, "unenhanced_sommerfeld_coefficient_mJ_per_K2_per_mol_of_atoms": 0.82, "density_g_per_cm3": 4.67, "volume_Å3_per_atom": 17.09, "magnetic_order": "none", "dimensions_of_bonding": 3, "is_polar": false, "nearest_neighbours_Å": {"Ga–Al": 2.79, "Mg–Ga": 2.88}, "neighbours": {"Mg": "8 Ga (4 at 2.88 and 4 at 2.90 Å) and 4 Al at 2.97 Å [cuboctahedron]", "Ga1": "6 Al (2 at 2.84, 2 at 2.87 and 2 at 2.88 Å), 2 Mg at 2.88 Å and 4 Ga (1 at 2.89, 2 at 2.92 and 1 at 3.04 Å) [cuboctahedron]", "Ga2": "6 Al at 2.79 to 2.95 Å, 4 Ga (1 at 2.88, 2 at 2.92 and 1 at 3.06 Å) and 2 Mg at 2.90 Å [anticuboctahedron]", "Al1": "8 Ga (4 at 2.84 and 4 at 2.85 Å), 2 Al at 2.90 Å and 2 Mg at 2.97 Å [cuboctahedron]", "Al2": "8 Ga (2 at 2.81, 4 at 2.88 and 2 at 2.95 Å), 2 Al at 2.97 Å and 2 Mg at 2.97 Å [anticuboctahedron]", "Al3": "8 Ga (2 at 2.79, 4 at 2.87 and 2 at 2.88 Å) and 4 Al (2 at 2.90 and 2 at 2.97 Å) [anticuboctahedron]"}, "lowest_mixture_of_other_formulas": [{"formula": "Mg2Ga5", "space_group": "I4/mmm", "share_of_atoms": 0.438, "formation_energy_eV_per_atom": -0.137, "structure_is_from": "the Materials Project"}, {"formula": "Al", "share_of_atoms": 0.375}, {"formula": "Ga", "share_of_atoms": 0.188}], "energy_above_that_mixture_meV_per_atom": 115}, "structure": {"cell": {"a": 9.437, "b": 5.932, "c": 4.884}, "sites": [["Mg", "2a", 0, 0, 0], ["Ga", "4h", 0, 0.2561, 0.5], ["Ga", "4k", 0.25, 0.2576, 0.1464], ["Al", "2b", 0, 0.5, 0], ["Al", "2e", 0.25, 0, 0.6298], ["Al", "2f", 0.25, 0.5, 0.6562]], "relaxed_in": "r²SCAN", "before_relaxation": {"source": "a calculated one from the Alexandria database", "space_group": "Pmma", "cell": {"a": 9.444, "b": 6.194, "c": 4.9}, "sites": [["Mg", "2a", 0, 0, 0], ["Ga", "4h", 0, 0.2608, 0.5], ["Ga", "4k", 0.25, 0.2614, 0.1374], ["Al", "2b", 0, 0.5, 0], ["Al", "2e", 0.25, 0, 0.6165], ["Al", "2f", 0.25, 0.5, 0.6415]]}}, "notes_on_the_results": {"notes": ["No moments survive from a start with parallel spins."]}, "run_times": {"relaxation_and_ground_state": ["The learned potential PET-MAD, first guess at the structure, which DFT may not use (16 atoms): 16 s on 4 vCPUs (AMD EPYC).", "r²SCAN single point, 2 runs (16 atoms): 9 s (120 k-points, light settings) and 11 s (36 k-points, spin-polarised) on 4 vCPUs (AMD EPYC).", "r²SCAN single point, 2 runs (16 atoms): 8 s (336 k-points) and 10 s (120 k-points, spin-polarised, light settings) on 16 vCPUs (AMD EPYC).", "r²SCAN relaxation, 2 runs (16 atoms): 15 s (144 k-points, 9 steps) and 26 s (336 k-points, 8 steps) on 16 vCPUs (AMD EPYC).", "r²SCAN single point with band energies (16 atoms, 180 k-points, bands at 165 k-points): 12 s on 16 vCPUs (AMD EPYC).", "Together these used 21 vCPU-minutes."]}}